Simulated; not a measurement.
{"material": "amorphous SiO₂/largely crystalline HfO₂ with an oxide layer of 50% Mg and 50% Nb", "family": "dipole layers between amorphous silica and largely crystalline hafnia", "design": {"dopant": "Nb", "codopant": "Mg", "share": 50}, "added_cations_1e14_per_cm2": {"Mg": 3.63, "Nb": 3.63}, "method": "Learned potentials made this structure. NEP89 quenched the two films, and PET-MAD relaxed them, and then, with every mass set to 25 u, melted the middle of the stack at 5000 K, held it at 3200 K for 4.5 ps, cooled it to 1400 K in 9 ps and then to 100 K, and relaxed it. r²SCAN at 500 eV (PAW, Γ point, dipole correction) then relaxed it for up to 12 steps, towards 0.12 eV/Å. Atoms tagged 0 stayed where the potentials put them, and those tagged 2 moved as one body. The undoped stacks' and crystalline oxides' values were calculated beforehand in the DFT code, with the same PAW files. A threshold shift is the vacuum step of a blank, which is the same stack with a layer of HfO₂, less this stack's.", "check_against_measurements": "This method missed its check: for six elements, differences between mean shifts were 0.32 V off, where 0.25 was allowed and predicting no change gives 0.44. That supports a large change's direction, and not its size. The other quantities are unchecked. No measured shift was compared for Nb.", "limits": "There is no silicon channel, gate metal or fixed charge, and the layer was put at the interface by hand. The potentials have no explicit long-range electrostatics. PET-MAD's energies favour large dipoles more than r²SCAN's do, so it probably exaggerates differences between layers. The slab's free faces can set its gap. The melt's height is fixed by an assumed volume for each oxide, which the added thickness mostly repeats.", "note": "This is one small glass. Its step scatters from glass to glass by 0.6 to 1.2 V, depending on the layer, so only the mean of many is a prediction. A state's shares are as the DFT code divides it among the atoms, and another division would give other shares.", "zero_of_the_shifts": "The blank only adds HfO₂ to HfO₂, which should shift nothing, yet its vacuum step lies 0.26 ± 0.05 V from that of the stack with no layer, for an unknown cause. So the zero of these shifts is unsure by about that much, and those from the blank were mostly more negative than the measured ones. This layer's mean shift is negative from the blank and positive from the stack with no layer, so the calculation doesn't show which way it moves a threshold.", "threshold_shift_of_all_cells_V": {"mean": -0.062, "standard_error": 0.082, "cells": 128, "mean_from_the_stack_with_no_layer": 0.203}, "r2SCAN": {"vacuum_step_hafnia_less_silica_eV": -2.219, "slab_gap_eV": 2.7, "highest_filled_state_shares": {"Si": 0.03, "O": 0.95, "Hf": 0.0, "Mg": 0.02, "Nb": 0.0}, "lowest_empty_state_shares": {"Si": 0.0, "O": 0.31, "Hf": 0.06, "Mg": 0.0, "Nb": 0.62}, "threshold_shift_V": 1.258, "largest_force_left_eV_per_angstrom": 0.067, "dopants": {"Mg": {"effective_coordination_number": 3.74, "oxygen_bond_angstrom": 1.996, "share_of_its_oxygens_on_Si": 0.44, "share_of_its_oxygens_on_Hf": 0.56}, "Nb": {"effective_coordination_number": 4.93, "oxygen_bond_angstrom": 1.935, "share_of_its_oxygens_on_Si": 0.48, "share_of_its_oxygens_on_Hf": 0.52}}, "Si_O_Si_bridges": 40, "oxygens_on_one_Si": 17, "O_O_bonds": 0}, "structure_from_the_learned_potentials": {"cell_angstrom": [10.5, 10.5, 29.0], "elements": "Si O Si O O Si Si O Si O O O O Si O Si O O O O Si O Si O O Si Si Si O O O O Si O O Si O O O Si O O O Si O Si O O O O O O O Si Si O O O O O O O Si Si Si O Si O O Si O O Hf Hf Hf Hf Hf O O O Hf Hf O Hf Hf O O O O O O Hf O O O O O O Hf Hf O Hf O O O O O O Hf O O O Hf O Hf O Hf Hf O O O O O Hf O Hf O O O O O Hf Hf O Hf Hf O O O O O O O O O Mg O O O O O O Nb Mg O Nb O Mg Nb O O Nb O O Mg O", "tags": "1111001010010000000001011110000101010010101000101011001100011111111100112221222221112211211212121111121211121212221211212212121212211221211121221111111111111111111111", "positions_angstrom": [[7.056, 4.786, 9.198], [4.749, 3.099, 11.992], [8.112, 9.692, 14.149], [6.271, 7.544, 16.759], [0.617, 8.298, 5.849], [5.634, 7.336, 8.53], [5.186, 4.564, 11.543], [6.863, 6.361, 8.979], [1.365, 6.093, 16.221], [8.092, 10.269, 7.925], [0.619, 5.64, 5.985], [4.883, 8.039, 9.768], [3.835, 1.949, 5.359], [0.667, 4.243, 6.815], [4.625, 6.351, 7.704], [8.202, 0.136, 6.331], [4.425, 3.103, 7.6], [7.179, 9.641, 5.519], [0.771, 4.534, 8.413], [8.822, 2.155, 8.559], [4.677, 1.736, 8.439], [5.685, 4.359, 9.968], [8.435, 2.931, 7.193], [2.54, 9.502, 9.629], [9.265, 8.896, 13.325], [0.187, 8.858, 12.442], [4.525, 1.522, 11.519], [1.352, 7.004, 6.445], [7.817, 1.752, 6.208], [5.42, 7.312, 5.357], [9.778, 3.491, 6.493], [3.198, 8.081, 11.75], [3.579, 0.453, 6.002], [6.606, 5.027, 12.301], [2.006, 3.444, 6.382], [3.754, 8.95, 10.505], [9.753, 10.49, 5.85], [1.272, 7.04, 8.078], [2.764, 5.722, 9.887], [5.799, 8.831, 5.924], [4.569, 10.193, 11.187], [2.869, 7.014, 5.896], [1.995, 1.365, 15.408], [7.788, 0.97, 8.974], [6.238, 1.427, 8.763], [0.658, 9.84, 6.347], [8.29, 4.581, 10.295], [2.009, 0.063, 5.792], [0.198, 9.255, 10.852], [0.725, 9.852, 7.956], [8.157, 0.672, 10.472], [8.237, 0.702, 13.578], [3.978, 0.544, 7.58], [3.627, 3.347, 6.204], [0.091, 5.011, 13.767], [0.78, 1.113, 9.991], [5.976, 8.555, 7.517], [4.214, 4.76, 5.606], [7.401, 4.099, 7.716], [0.243, 6.06, 15.05], [0.907, 6.508, 17.775], [4.08, 1.798, 9.956], [8.094, 4.51, 11.936], [1.305, 5.865, 9.19], [7.242, 1.884, 13.133], [4.048, 5.59, 12.021], [1.009, 10.095, 9.595], [9.248, 5.207, 12.832], [4.566, 9.791, 5.441], [4.319, 6.324, 6.101], [5.499, 1.019, 15.971], [0.552, 6.242, 10.556], [6.89, 4.336, 22.111], [9.478, 2.583, 23.209], [4.227, 9.585, 23.202], [0.595, 2.721, 16.121], [9.48, 9.582, 23.207], [8.331, 0.836, 23.635], [5.481, 6.084, 21.626], [2.759, 6.085, 21.822], [1.644, 4.336, 22.113], [5.096, 6.062, 19.625], [4.152, 4.251, 19.906], [0.201, 2.659, 19.487], [9.477, 6.081, 23.209], [5.521, 4.338, 23.586], [9.311, 7.867, 19.794], [1.826, 4.517, 16.47], [0.271, 7.838, 23.575], [6.599, 7.7, 19.787], [4.157, 0.857, 19.485], [1.644, 7.836, 22.106], [6.645, 4.568, 16.835], [8.329, 4.336, 23.637], [3.962, 5.894, 17.912], [0.27, 4.331, 23.583], [9.867, 3.41, 17.629], [4.492, 2.882, 17.754], [2.667, 7.916, 18.098], [2.934, 4.091, 18.276], [2.563, 7.182, 16.114], [6.893, 7.83, 22.107], [4.551, 4.156, 15.395], [2.756, 2.588, 21.826], [6.593, 0.808, 20.068], [4.15, 9.351, 17.562], [4.073, 7.853, 19.661], [0.232, 2.578, 21.627], [5.506, 2.451, 19.504], [8.011, 6.082, 21.816], [6.83, 2.777, 14.427], [5.478, 2.594, 21.626], [6.894, 0.836, 22.108], [2.756, 9.586, 21.814], [0.096, 9.559, 19.485], [5.52, 0.837, 23.574], [5.682, 9.515, 16.061], [5.259, 9.683, 19.46], [8.33, 7.828, 23.635], [1.467, 4.375, 19.785], [8.006, 2.587, 21.821], [3.08, 7.839, 23.633], [1.277, 0.829, 20.025], [4.227, 2.587, 23.212], [1.372, 7.793, 19.926], [1.641, 0.835, 22.108], [9.426, 1.013, 19.058], [3.08, 0.834, 23.633], [9.238, 9.373, 17.893], [0.229, 9.587, 21.622], [5.521, 7.836, 23.578], [7.816, 7.93, 18.176], [8.094, 4.198, 18.241], [3.08, 4.339, 23.643], [4.229, 6.086, 23.211], [10.34, 6.166, 19.533], [5.48, 9.581, 21.619], [6.691, 9.84, 17.959], [7.192, 2.234, 17.865], [6.659, 4.373, 19.768], [0.236, 6.081, 21.629], [6.617, 9.02, 14.029], [0.27, 0.83, 23.581], [8.003, 9.583, 21.825], [1.71, 2.393, 17.994], [5.301, 9.661, 12.865], [3.27, 1.249, 12.645], [1.513, 9.559, 18.043], [8.68, 6.113, 18.05], [8.175, 2.863, 12.169], [9.392, 4.316, 19.887], [1.456, 4.968, 12.897], [8.406, 0.63, 17.444], [9.66, 1.845, 10.591], [1.09, 9.998, 13.29], [2.586, 0.278, 14.038], [10.432, 3.564, 14.503], [5.216, 5.894, 16.277], [2.22, 6.316, 11.712], [4.045, 9.679, 14.507], [5.958, 1.094, 12.46], [5.74, 2.971, 16.013], [0.908, 7.464, 12.725], [9.618, 1.266, 16.253], [2.586, 0.666, 18.375], [7.92, 9.852, 15.801]]}, "structure_after_r2SCAN": {"cell_angstrom": [10.5, 10.5, 29.0], "elements": "Si O Si O O Si Si O Si O O O O Si O Si O O O O Si O Si O O Si Si Si O O O O Si O O Si O O O Si O O O Si O Si O O O O O O O Si Si O O O O O O O Si Si Si O Si O O Si O O Hf Hf Hf Hf Hf O O O Hf Hf O Hf Hf O O O O O O Hf O O O O O O Hf Hf O Hf O O O O O O Hf O O O Hf O Hf O Hf Hf O O O O O Hf O Hf O O O O O Hf Hf O Hf Hf O O O O O O O O O Mg O O O O O O Nb Mg O Nb O Mg Nb O O Nb O O Mg O", "tags": "1111001010010000000001011110000101010010101000101011001100011111111100112221222221112211211212121111121211121212221211212212121212211221211121221111111111111111111111", "positions_angstrom": [[7.111, 4.798, 9.175], [4.837, 3.018, 12.013], [8.347, 9.379, 13.752], [6.648, 7.123, 16.29], [0.617, 8.298, 5.849], [5.634, 7.336, 8.53], [5.36, 4.451, 11.56], [6.863, 6.361, 8.979], [1.757, 5.622, 15.827], [8.092, 10.269, 7.925], [0.619, 5.64, 5.985], [4.975, 7.997, 9.815], [3.835, 1.949, 5.359], [0.667, 4.243, 6.815], [4.625, 6.351, 7.704], [8.202, 0.136, 6.331], [4.425, 3.103, 7.6], [7.179, 9.641, 5.519], [0.771, 4.534, 8.413], [8.822, 2.155, 8.559], [4.677, 1.736, 8.439], [5.809, 4.269, 9.984], [8.435, 2.931, 7.193], [2.633, 9.407, 9.464], [9.451, 8.499, 13.01], [0.407, 8.588, 12.26], [4.611, 1.47, 11.454], [1.352, 7.004, 6.445], [7.817, 1.752, 6.208], [5.42, 7.312, 5.357], [9.778, 3.491, 6.493], [3.274, 8.1, 11.689], [3.579, 0.453, 6.002], [6.813, 4.796, 12.321], [2.006, 3.444, 6.382], [3.801, 8.932, 10.413], [9.753, 10.49, 5.85], [1.272, 7.04, 8.078], [2.874, 5.701, 9.788], [5.799, 8.831, 5.924], [4.629, 10.197, 11.008], [2.869, 7.014, 5.896], [2.349, 0.798, 15.298], [7.788, 0.97, 8.974], [6.238, 1.427, 8.763], [0.658, 9.84, 6.347], [8.393, 4.619, 10.202], [2.009, 0.063, 5.792], [0.361, 8.986, 10.689], [0.725, 9.852, 7.956], [8.198, 0.584, 10.438], [8.497, 0.376, 13.161], [3.978, 0.544, 7.58], [3.627, 3.347, 6.204], [0.368, 4.639, 13.503], [0.893, 0.956, 10.072], [5.976, 8.555, 7.517], [4.214, 4.76, 5.606], [7.401, 4.099, 7.716], [0.492, 5.618, 14.826], [1.36, 5.996, 17.395], [4.074, 1.839, 9.942], [8.285, 4.361, 11.81], [1.365, 5.848, 9.167], [7.539, 1.616, 12.791], [4.304, 5.589, 11.974], [1.098, 9.978, 9.545], [9.493, 4.962, 12.685], [4.566, 9.791, 5.441], [4.319, 6.324, 6.101], [5.875, 0.614, 15.579], [0.685, 6.178, 10.575], [7.308, 3.862, 21.631], [9.895, 2.109, 22.729], [4.645, 9.111, 22.722], [0.952, 2.278, 15.712], [9.898, 9.108, 22.727], [8.748, 0.362, 23.155], [5.899, 5.61, 21.146], [3.177, 5.611, 21.342], [2.061, 3.862, 21.633], [5.531, 5.583, 19.139], [4.562, 3.796, 19.443], [0.591, 2.19, 19.036], [9.894, 5.607, 22.729], [5.939, 3.864, 23.106], [9.72, 7.429, 19.314], [2.219, 4.044, 16.008], [0.689, 7.364, 23.095], [7.025, 7.206, 19.303], [4.538, 0.384, 19.009], [2.062, 7.362, 21.626], [6.917, 4.192, 16.553], [8.747, 3.862, 23.157], [4.327, 5.46, 17.474], [0.688, 3.857, 23.103], [10.242, 2.964, 17.194], [4.81, 2.398, 17.326], [3.065, 7.438, 17.677], [3.3, 3.657, 17.844], [2.94, 6.712, 15.67], [7.31, 7.357, 21.627], [4.918, 3.739, 14.983], [3.174, 2.114, 21.346], [6.989, 0.345, 19.594], [4.509, 8.909, 17.133], [4.494, 7.377, 19.214], [0.65, 2.104, 21.147], [5.884, 1.972, 19.041], [8.429, 5.608, 21.335], [7.283, 2.452, 14.164], [5.896, 2.12, 21.146], [7.312, 0.362, 21.628], [3.174, 9.112, 21.334], [0.497, 9.118, 18.995], [5.938, 0.363, 23.094], [5.997, 9.119, 15.635], [5.638, 9.218, 19.007], [8.748, 7.354, 23.155], [1.865, 3.909, 19.364], [8.424, 2.113, 21.341], [3.498, 7.365, 23.152], [1.686, 0.356, 19.541], [4.645, 2.113, 22.732], [1.787, 7.336, 19.469], [2.059, 0.361, 21.628], [9.813, 0.55, 18.618], [3.498, 0.36, 23.153], [9.621, 8.933, 17.404], [0.647, 9.113, 21.142], [5.939, 7.362, 23.098], [8.213, 7.478, 17.678], [8.476, 3.767, 17.821], [3.498, 3.865, 23.163], [4.647, 5.612, 22.731], [10.719, 5.712, 19.09], [5.897, 9.107, 21.139], [7.065, 9.381, 17.531], [7.556, 1.819, 17.43], [7.074, 3.905, 19.359], [0.654, 5.607, 21.148], [6.856, 8.73, 13.613], [0.688, 0.357, 23.101], [8.421, 9.109, 21.345], [2.074, 1.974, 17.585], [5.569, 9.472, 12.495], [3.413, 1.105, 12.605], [1.898, 9.079, 17.565], [9.093, 5.661, 17.585], [8.44, 2.698, 11.9], [9.779, 3.857, 19.449], [1.743, 4.724, 12.659], [8.76, 0.188, 17.011], [9.76, 1.71, 10.539], [1.197, 9.805, 13.086], [2.826, -0.149, 13.791], [10.782, 3.12, 14.088], [5.551, 5.5, 15.8], [2.439, 6.213, 11.628], [4.337, 9.296, 14.159], [6.129, 0.987, 12.239], [6.095, 2.576, 15.656], [1.178, 7.262, 12.723], [9.944, 0.844, 15.811], [2.998, 0.217, 17.781], [8.216, 9.482, 15.391]]}, "run_times": ["melt and quench of 2 cells with the learned potential PET-MAD, 64 runs (166 atoms): 3,460 to 5,289 s each on 4 vCPUs (AMD EPYC).", "r²SCAN relaxation, 128 runs (166 atoms): 103 to 1,461 s each on 16 vCPUs (AMD EPYC, Intel Xeon).", "HSE06 single point, 4 runs (166 atoms): 423 to 511 s each on 16 vCPUs (AMD EPYC)."]}